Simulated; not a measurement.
{"formula": "Ca2N2S", "space_group": "C2/c", "property": "band gap", "method": {"name": "HSE06, without phonons or spin–orbit coupling", "program": "dft", "known_error": "We have no test on such magnets, and in our tests on 44 magnetic insulators of 3d metals HSE06 missed the measured gap by 0.7 eV on average."}, "notes": ["Whether the gap is direct is judged in the zone of the magnetic cell, which is twice as large as the crystal's primitive cell and folds its bands.", "The remaining notes are on the crystal's structure and ground state.", "r²SCAN can choose the wrong magnetic order, or give one to a crystal that really has none."], "caution": "The crystal's structure or ground state is in some doubt; see the notes after the results.", "values": {"band_gap_eV": 1.71, "gap_type": "indirect", "least_direct_gap_eV": 1.82, "sizes_of_the_largest_moments_within_atomic_spheres_μB": {"N": 0.3}}, "structure": {"cell": {"a": 13.228, "b": 3.955, "c": 6.819, "beta": 103.33}, "sites": [["Ca", "8f", 0.1297, 0.2848, 0.1379], ["N", "8f", 0.2276, 0.1404, 0.5407], ["S", "4e", 0, 0.7678, 0.25]], "relaxed_in": "r²SCAN", "starting_structure": "a calculated one from the Alexandria database"}, "ground_state": {"method": "r²SCAN", "program": "dft", "energy_above_hull_meV_per_atom": 39, "band_gap_eV": 0.78, "magnetic_order": "antiferromagnetic"}, "notes_on_the_results": {"notes": ["The remaining notes are on the crystal's structure and ground state.", "In its magnetic order, a distortion shifts atoms by up to 0.03 Å, which is averaged out in the structure that is given."]}, "run_times": {"this_property": ["HSE06 single point with band energies (20 atoms, 18 k-points, bands at 9 k-points, spin-polarised): 53 s on 16 vCPUs (AMD EPYC)."]}}